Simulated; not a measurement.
{"formula": "Mn2Au", "space_group": "I4/mmm", "property": "optical response and colour of a metal", "method": {"name": "r²SCAN", "program": "dft", "known_error": "In our tests on 21 metals, its reflectance near 633 nm missed the measured one by 4 percentage points in the median, but by 19 to 28 in copper, TiN and AuAl₂, and in an earlier test by 38 in VN."}, "notes": ["The spectrum is that of independent particles, without local fields or spin–orbit coupling. The free electrons' damping isn't calculated, but taken as 0.1 eV. The transitions between bands are smeared by 0.1 eV, and their lifetimes, which would smooth peaks and dips, are left out.", "A reflectance is a flat surface's at normal incidence, and the colour is that of its mirror reflection in daylight. They and ε are means over polarisations. The film is free-standing and has that mean ε, and the sunlight is AM1.5G. The sphere is far smaller than the wavelength, and a value for a range is a mean over photon energy.", "r²SCAN puts the filled d bands of Au too high, so any transitions from them begin too low, in a true metal by some tenths of an eV. These are the figures of the magnetic order that is given, and can change much with that order. The plasma energy and colour can be far off if the moments are false.", "The lowest plasmon is taken as the first energy at which ε₁ rises through zero with an ε₂ under 2, or under 5 if that zero is sharp. The strongest peak of energy loss can lie far higher. Over 8 eV ε₁ often grazes zero, so the plasmon can be many eV wide, and another zero could have counted. Its energy hasn't been tested against measurement.", "The remaining notes are on the crystal's structure and ground state.", "r²SCAN can give a metal moments that are too large, or that the real one lacks, and can choose the wrong order.", "r²SCAN's large moments on Mn made several metals' volumes over 5% too large in our tests."], "structure": {"cell": {"a": 3.324, "c": 8.479}, "sites": [["Mn", "4e", 0, 0, 0.3316], ["Au", "2a", 0, 0, 0]], "relaxed_in": "r²SCAN", "starting_structure": "a measured one from the Crystallography Open Database"}, "values": {"unscreened_plasma_energy_of_free_electrons_eV": 4.4, "least_unscreened_plasma_energy_over_polarisations_eV": 2.12, "polarisation_of_plasmon_and_onset": "across c", "lowest_plasmon_eV": 10.86, "interband_onset_eV": null, "reflectance_percent": {"450 nm": 42, "550 nm": 47, "633 nm": 48, "650 nm": 47}, "permittivity_at_633_nm": {"ε1": 8.7, "ε2": 19}, "interband_ε2": {"0.5 eV": 8.4, "0.75 eV": 6.9, "1 eV": 7.2, "1.25 eV": 14, "1.5 eV": 15, "2 eV": 19, "3 eV": 13, "5 eV": 6.1}, "colour_CIELAB": {"L*": 74, "a*": -1, "b*": 5, "C*": 5}, "sunlight_absorbed_by_an_opaque_piece_percent": 52, "daylight_through_a_10_nm_film_percent": 26, "width_of_hyperbolic_range_eV": 0.22, "absorption_of_a_small_sphere_in_water_um2_per_um3": {"400 to 700 nm": 12, "700 to 1350 nm": 6.6}, "mean_interband_ε2_from_800_to_2500_nm": 10}, "ground_state": {"method": "r²SCAN", "program": "dft", "energy_above_hull_meV_per_atom": 0, "magnetic_order": "antiferromagnetic"}, "notes_on_the_results": {"notes": ["The free electrons' plasma energy is 4.40 eV (5.2 across c and 2.1 along c). The plasmon is given for light polarised across c, where the crystal conducts best. That polarisation's ε₁ first rises through zero at 1.16 eV, but with an ε₂ of 12 that is too damped to count as a plasmon. The lowest zero that is sharp, or has little loss, is the plasmon at 10.86 eV. By axis, the lowest plasmons are: none under 8 eV (a zero at 1.16 eV is too damped) across c and 5.74 eV (a zero at 0.37 eV is too damped) along c.", "Up to 8 eV, the mean ε₂ of the transitions between bands has local peaks of 19 at 2.0 eV, 22 at 3.8 eV and 7.4 at 6.6 eV. For light polarised across c, the ε₂ of the transitions between bands is already over 1 at 0.3 eV, the lowest energy that is looked at, so no onset is given. A clear window, in which it stays under 1 just above the plasmon, is looked for only where the plasmon lies under 5 eV.", "At 633 nm, depending on the polarisation, it reflects 45% across c and 52% along c, a contrast of 7 points.", "Between 0.5 and 5 eV, a small sphere of it in water absorbs with its most prominent peak at 1.36 eV, where its cross-section for each volume is 7.4 μm² per μm³ and ε is 3.0 + 11i for the polarisation that absorbs most. By 5 eV that cross-section has risen further, to 68. The sphere's plasmon needs ε₁ near −3.5 and a small ε₂.", "From 0.68 eV to 0.90 eV the crystal is hyperbolic: ε₁ is negative for one polarisation and positive for another, and in both larger in size than ε₂. The loss matters least at 0.77 eV, where ε is −23 + 13i across c and 14 + 7.8i along c. Its lower end is set by the positive ε₁, where ε is 10 + 11i along c. Its upper end is set by the negative ε₁, where ε is −11 + 11i across c."]}, "run_times": {"this_property": ["r²SCAN single point with independent-particle optics (3 atoms, 4,608 k-points, 25 empty bands, spin-polarised): 10 min on 4 vCPUs (AMD EPYC)."]}}